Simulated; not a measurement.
{"formula": "AmSb5O12", "space_group": "R-3m", "property": "magnetic ordering temperature, exchange couplings and magnons", "method": {"name": "r²SCAN fit to collinear orders' energies, with a classical Monte Carlo", "program": "The DFT code and UppASD 6.0.2", "known_error": "Our tests had too few crystals with such spins to give its error."}, "notes": ["These values belong to the calculated collinear order, which may well not be the real one, and another order would have others.", "The couplings are from the energies of collinear orders, with the relaxed crystal held. 6 runs were made, in cells of up to 36 atoms. The k-meshes have 36 to 49 points. The order's distortion, which is averaged out of the structure, is left out of these runs too. It lowers the calculated order, so the model can understate that order's stability and its ordering temperature.", "The Curie–Weiss temperature is much rougher than an ordering temperature, and can have the wrong sign where couplings compete.", "With the same couplings, quantum spins S would have mean-field and Curie–Weiss temperatures (S + 1)/S times as large as these classical ones.", "The remaining notes are on the crystal's structure and ground state.", "Nearly all the compounds of Am from which the hull is built are copies of like elements' compounds, so a missing competing phase is likelier than usual.", "A partly filled 5f shell has several states in r²SCAN, and a calculation can end in one that is up to 0.1 eV per atom above the lowest, with another gap and another ranking of the magnetic orders. In our tests against measurement, r²SCAN bound trivalent americium too weakly, by about 0.8 eV for each Am atom, and tetravalent by 0.4. So it can make americium divalent where it really isn't.", "The ground state's moments on americium are the spins alone, without the orbital moments that spin–orbit coupling brings. In trivalent americium, the usual kind, the orbital moment cancels the spin, so americium may really have no moment.", "r²SCAN puts the filled 5f levels of americium too high and the empty ones too low, so the real gap may be much wider than r²SCAN's, as it was by 1.5 to 2 eV in our tests of three dioxides.", "With spin–orbit coupling a gap in r²SCAN is usually too narrow, so it needn't be nearer the real one than the gap without.", "r²SCAN can choose the wrong magnetic order, or give one to a crystal that really has none."], "caution": "Some of these results are doubtful; see the notes after them.", "structure": {"cell": {"a": 7.304, "c": 16.26}, "sites": [["Am", "3a", 0, 0, 0], ["Sb", "6c", 0, 0, 0.3505], ["Sb", "9d", 0.5, 0, 0.5], ["O", "18h", 0.1242, 0.8758, 0.1322], ["O", "18h", 0.1316, 0.8684, 0.7151]], "relaxed_in": "r²SCAN", "starting_structure": "a guess, made by putting other elements into another crystal's structure, with its cell estimated from like compounds, by learned potentials and a fit to DFT's volumes"}, "values": {"curie_temperature_K": null}, "ground_state": {"method": "r²SCAN", "program": "dft", "energy_above_hull_meV_per_atom": 11, "magnetic_order": "ferromagnetic", "kind_of_order_is_decided_in_this_method": false}, "notes_on_the_results": {"notes": ["The fit is too poor for any of the figures below to be given as a value. Such a misfit comes from couplings of more than two spins, from orbitals that are filled differently in different orders, or from longer couplings than could be fitted.", "They are fitted to E = −Σ J e·e over pairs of unit vectors, so a positive J favours parallel spins. There are 2 couplings, out to 7.3 Å, which take in those of longer bonds. Of the couplings, 1 is too small to tell from none, and taken as none. The fit misses the energies by 3.2 meV per spin, where those energies span 6.4 meV per spin. The spins are Am 6.0 μB, by the orders' net moments. Spin–orbit coupling is left out, and the functional describes the f moments of Am badly, so what follows may be far from the truth.", "The chief couplings in meV, each with the first atom's number of such neighbours: Am–Am +0.44 (6 at 6.87 Å).", "All of one atom's couplings add up to: Am +2.65 meV.", "In the model this order is stable against every small turn, so no spiral, canting or other order lies lower.", "In a classical Monte Carlo (UppASD) it orders at 7.4 K, against 10 K in mean field. The Curie–Weiss temperature is +10 K for these classical spins.", "Magnons, by UppASD's linear spin-wave theory without anisotropy: their band is 1.8 meV wide, and the stiffness D of ħω = Dq² is 5.9 meV Å², the geometric mean of three principal values that run from 3.9 to 13. That is an exchange stiffness A of 0.06 pJ/m.", "The remaining notes are on the crystal's structure and ground state.", "The magnetic order is undecided, since the lowest states are too close to rank with confidence.", "A distortion to a lower symmetry strains the crystal by up to 0.3% and shifts atoms by up to 0.05 Å, which is averaged out in the structure that is given."]}, "run_times": {"this_property": ["r²SCAN single point, 6 runs (36 atoms, spin-polarised): from 30 s (49 k-points) to 4.7 min (36 k-points) on 16 vCPUs (Intel Xeon), summing to 12 min.", "UppASD, classical Heisenberg Monte Carlo temperature scan with the model's ground state and spin waves (2 spins and 6 couplings per cell, supercells of some thousands of spins): 25 s on 16 vCPUs (AMD EPYC).", "Together these used 3.3 vCPU-hours."]}}